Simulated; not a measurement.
{"formula": "Rb2KTl3F6", "space_group": "C2/m", "property": "orbital make-up of the electronic states", "method": {"name": "r²SCAN, with Löwdin's projections of the states", "program": "our DFT code", "known_error": "In our tests on 61 crystals, our DFT code and VASP agreed within 0.05 eV on a centre and 1 point on a share nine times in ten, but another choice of orbitals often changes a share by 10 to 60% of itself, and typically moves a centre by 0.1 eV, or by 0.3 for an early metal's d and 0.7 for a metal's p."}, "notes": ["Our DFT code projects the states on free atoms' orbitals, made orthogonal by Löwdin's method, and our own script averages over energy, so counts and shares are approximate.", "A shell's centre is the mean energy of the middle 80% of its filled states, over all its element's atoms, and its marks are the means around their 10% and 90% points. Its count includes its share of the bonds, so a formally empty shell has one too.", "What a shell has below the lowest energy that is counted, as in the 2s bands of N, O and F, is left out, so its count can be short.", "Energies are from the valence-band top, and states are counted down to −12 eV, or −17 for Rb 4p, K 3p and Tl 6s. A shell may have gaps between its marks, so its centre is a mean and needn't be a level. Weight in a distant band can pull a mark far out, and the centre too.", "The shares of the highest filled and the lowest empty state are means over any states that are degenerate with them. Those within 0.3 eV can differ, since a flatter band nearby can outweigh that state.", "The rest of the states lies in shells that aren't named, such as most elements' outer s, or in no orbital, as between the atoms. Most metals' empty p shells aren't projected on, so their neighbours' counts and shares take in part of that weight.", "These states are calculated without spin–orbit coupling, which would split Rb 4p and Tl 6p.", "The remaining notes are on the crystal's structure and ground state.", "Without spin–orbit coupling, the gap in r²SCAN of a halide of Tl or Pb is typically about 10% too narrow.", "With spin–orbit coupling a gap in r²SCAN is usually too narrow, so it needn't be nearer the real one than the gap without."], "values": {"filled_shells": {"Rb 4p": {"electrons_per_atom": 5.9, "centre_eV": -8.67, "lower_mark_eV": -8.9, "upper_mark_eV": -8.5}, "K 3p": {"electrons_per_atom": 6.0, "centre_eV": -11.21, "lower_mark_eV": -11.3, "upper_mark_eV": -11.1}, "Tl 6s": {"electrons_per_atom": 1.8, "centre_eV": -2.55, "lower_mark_eV": -4.4, "upper_mark_eV": -0.1}, "Tl 6p": {"electrons_per_atom": 0.5, "centre_eV": -2.6, "lower_mark_eV": -5.6, "upper_mark_eV": -1.7}, "F 2p": {"electrons_per_atom": 5.7, "centre_eV": -2.0, "lower_mark_eV": -3.0, "upper_mark_eV": -1.0}}, "shares_within_0.3_eV_of_the_valence_band_top_percent": {"F 2p": 55, "Tl 6s": 43, "Tl 6p": 1, "the rest": 2}, "shares_within_0.3_eV_of_the_conduction_band_bottom_percent": {"Tl 6p": 78, "F 2p": 10, "Tl 6s": 1, "the rest": 11}, "shares_of_the_highest_filled_state_percent": {"F 2p": 52, "Tl 6s": 46, "Tl 6p": 1, "the rest": 1}, "shares_of_the_lowest_empty_state_percent": {"Tl 6p": 63, "the rest": 37}}, "structure": {"cell": {"a": 17.201, "b": 3.9, "c": 7.888, "beta": 103.61}, "sites": [["Rb", "4i", 0.333, 0, 0.6738], ["K", "2a", 0, 0, 0], ["Tl", "2c", 0, 0, 0.5], ["Tl", "4i", 0.3372, 0, 0.1651], ["F", "4i", 0.1548, 0, 0.0693], ["F", "4i", 0.1638, 0, 0.575], ["F", "4i", 0.496, 0, 0.2361]], "relaxed_in": "r²SCAN", "starting_structure": "a calculated one from the Alexandria database"}, "ground_state": {"method": "r²SCAN", "program": "our DFT code", "energy_above_hull_meV_per_atom": 29, "magnetic_order": "none"}, "notes_on_the_results": {"notes": ["The highest energy at which Rb 4p holds most of the states is −8.41 eV, and the next band begins 3.80 eV above that. The highest energy at which K 3p holds most of the states is −11.11 eV, and the next band begins 1.65 eV above that."]}, "run_times": {"this_property": ["Our DFT code, r²SCAN single point with density of states (12 atoms, 196 k-points, 1,800-point k-mesh for the density of states): 70 s on 16 vCPUs (Intel Xeon)."]}}